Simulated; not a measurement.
{"series": "Knocking atoms off bare Si(100), with buckled dimers (p(2×2)), then modified (added F: 16 in the cell, or 13.5 per nm²), along the normal", "what_changes": "the kicked atoms", "about": "These values are gathered from the members' own records, and the series may have further members that aren't given here. A pair of members is compared in the methods that have both. The methods disagree on it if two put it in opposite orders, each by more than any stated margin, and it's otherwise too close to tell if one is within that margin. Signs are counted likewise. A percentage is null where the mean size is within the margin. Agreement between methods doesn't show that they're right.", "quantities": [{"quantity": "the least kick that takes it off, in eV", "methods_and_checks": ["Molecular dynamics in r²SCAN in VASP, on few k-points, with each threshold found to within 3%. Where surfaces are compared, each has one site, chosen for its few bonds to the host, and beside a foreign atom if any is. It needn't be the easiest site. A group's atoms all get the same velocity, and the threshold for a recoil of just one of them could be quite different. A sample was searched again in other functionals. Three thresholds in r²SCAN were checked against electron-beam damage. A threshold's largest part is the energy to free an atom, which was checked by 24 elements' cohesive energies, without zero-point or spin–orbit terms. In r²SCAN those are a mean of 0.36 eV (6%) off, and the differences between elements 0.51 eV (25%), of which 94% have the right sign. The three thresholds meet the marks that were set beforehand, but those differences miss theirs, of 20%, so a comparison between elemental solids is rough."], "members": [{"member": "F from atom 75, with 1 bond to Si", "r²SCAN": 7.43}, {"member": "SiF₃ from atom 48, with 1 bond to Si", "note": "Its own record lists doubts."}]}, {"quantity": "the frozen removal energy, in eV", "methods_and_checks": ["In VASP, on few k-points. The energy to take the kicked atoms far away with every atom frozen, theirs and the slab's, as single points on the r²SCAN structure. The slab and the free atoms are each neutral, and each the lowest that a few starting spins led to. The other methods start from r²SCAN's electronic states, and only rVV10 has long-range dispersion. Nothing relaxes, so it's more than a desorption energy. It can't be measured."], "members": [{"member": "F from atom 75, with 1 bond to Si", "r²SCAN": 5.76, "r²SCAN+rVV10": 5.81, "PBEsol": 6.1, "RPBE": 5.5, "HSE06": 5.63}, {"member": "SiF₃ from atom 48, with 1 bond to Si", "note": "Its own record lists doubts.", "r²SCAN": 3.08, "r²SCAN+rVV10": 3.4, "PBEsol": 3.03, "RPBE": 2.25, "HSE06": 2.88}], "agreement": {"margin": 0.1, "all methods": {"on_each_member's_sign": {"agree": 2, "disagree": 0}, "on_each_pair's_order": {"agree": 1, "disagree": 0}}, "r²SCAN+rVV10 against r²SCAN": {"on_each_member's_sign": {"agree": 2, "disagree": 0}, "on_each_pair's_order": {"agree": 1, "disagree": 0}, "mean_difference": 0.185, "mean_absolute_difference_as_percent_of_the_mean_size": 4.2, "mean_absolute_difference_in_changes_between_members_as_percent_of_their_mean_size": 10.1}, "PBEsol against r²SCAN": {"on_each_member's_sign": {"agree": 2, "disagree": 0}, "on_each_pair's_order": {"agree": 1, "disagree": 0}, "mean_difference": 0.145, "mean_absolute_difference_as_percent_of_the_mean_size": 4.4, "mean_absolute_difference_in_changes_between_members_as_percent_of_their_mean_size": 14.6}, "RPBE against r²SCAN": {"on_each_member's_sign": {"agree": 2, "disagree": 0}, "on_each_pair's_order": {"agree": 1, "disagree": 0}, "mean_difference": -0.545, "mean_absolute_difference_as_percent_of_the_mean_size": 12.3, "mean_absolute_difference_in_changes_between_members_as_percent_of_their_mean_size": 21.3}, "HSE06 against r²SCAN": {"on_each_member's_sign": {"agree": 2, "disagree": 0}, "on_each_pair's_order": {"agree": 1, "disagree": 0}, "mean_difference": -0.165, "mean_absolute_difference_as_percent_of_the_mean_size": 3.7, "mean_absolute_difference_in_changes_between_members_as_percent_of_their_mean_size": 2.6}}}]}